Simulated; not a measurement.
{"material": "amorphous Ca₂Y₂O₅ on GaN", "family": "amorphous insulators on GaN and silicon carbide", "design": {"channel": "GaN", "host": "Y", "guest": "Ca", "share": 0.5, "nitrogen": 0}, "what": "band alignment of amorphous Ca₂Y₂O₅ on GaN(0001)", "method": "The line-up is the mean of 10 stacks in r²SCAN, and the insulator's edges are the median of 6 vibrating cells in dielectric-dependent PBE0. All were quenched with the learned potential PET-MAD. The channel's edges are HSE06's, with spin–orbit coupling. The code is our DFT code, but for the channel's lattice and spin–orbit shift and the permittivity, which are VASP's. The interfaces are abrupt, with no interlayer. A stack has a gap if r²SCAN gives it over 0.3 eV at its one k-point. The others are averaged in, and the barriers are unsound if they are the majority. The optical permittivity is from r²SCAN in VASP.", "check_against_measurements": {"summary": "Barriers for holes were compared with 18 photoemission values from three groups, mostly of simple oxides on GaN. A change of insulator within one group's values was 0.63 eV off, against 1.03 eV for predicting no change, but among the metal oxides alone it was hardly better than predicting no change. Barriers for electrons failed the same check (1.6 eV off, no better than no change), and oxynitrides, the interface's own dipole and the other properties are unchecked.", "properties": {"barrier for holes": {"bar": "missed, with an error in a change of 0.63 eV, where 0.5 was allowed and predicting no change gives 1.03", "least_change_taken_as_resolved": "0.65 eV"}}, "failed": {"barrier for electrons": "an error in a change of 1.63 eV, against a bar of 0.50 and 1.60 for predicting no change"}}, "known_limit": "Against 12 measured cases on GaN and SiC, ten of this method's conduction edges were within about 0.8 eV, as often high as low. MgO's was about 3 eV too low, and that of an oxide of Al and Ti 1.5 eV too high. So a change in the barrier for electrons between insulators was no better than predicting none.", "caveats": ["By our own rule, a cell is partly crystallised if its cations' strongest Bragg peak is over half a perfect crystal's. Glassy ones have 0.15 to 0.4 of it, and some lie between.", "The hybrid's gaps of these glasses can miss those of real films by about 2 eV either way. Silica's is 9.9 eV against a measured 8.9 (Afanas'ev and Stesmans, 2000), and MgO's barriers on GaN are 2.3 eV for holes and 0.1 for electrons, against a measured 1.2 and 2.8 (Supardan and colleagues, 2019)."], "percent_of_stacks_with_a_gap": 100.0, "channel_gap_ev": 3.154, "values": {"electron_barrier_ev": 1.522, "hole_barrier_ev": 0.652, "insulator_gap_ev": 5.328, "density_g_cm3": 3.921, "optical_permittivity": 3.492}, "standard_errors_of_sampling": {"electron_barrier_ev": 0.132, "hole_barrier_ev": 0.108, "insulator_gap_ev": 0.09, "density_g_cm3": 0.051, "optical_permittivity": 0.03}, "partly_crystallised_but_counted_with_the_rest": {"stacks": "4 of 10", "cells_of_the_glass": "0 of 6"}, "definitions": "The barrier for holes is the channel's valence edge less the insulator's, and that for electrons is the insulator's conduction edge less the channel's. By our own rule, the glass's valence edge passes over one filled level for every 20 anions, which in oxides usually puts it 0.2 to 0.7 eV under the highest, and with nitrogen can put it further. Its conduction edge passes over up to as many empty levels that are spread over fewer than ten atoms.", "run_times": ["r²SCAN and HSE06 on the channel's crystal in our DFT code (4 atoms): 11 s on 16 vCPUs (Intel Xeon).", "melt, quench and vibrations of the glass with PET-MAD, 6 runs (108 atoms): 1,524 to 2,472 s each on 4 vCPUs (AMD EPYC).", "r²SCAN relaxation of the glass in our DFT code, 6 runs (108 atoms): 68 to 1,044 s each on 16 vCPUs (AMD EPYC, Intel Xeon).", "levels of the glass in our DFT code, once with HSE06 and twice with dielectric-dependent PBE0, 6 runs (108 atoms): 237 to 652 s each on 16 vCPUs (AMD EPYC, Intel Xeon).", "melt and quench of the insulator on the channel with PET-MAD, 10 runs (285 atoms): 1,079 to 2,873 s each on 16 vCPUs (AMD EPYC, Intel Xeon).", "r²SCAN relaxation of the stack in our DFT code, 10 runs (375 atoms): 447 to 1,017 s each on 16 vCPUs (AMD EPYC, Intel Xeon)."]}